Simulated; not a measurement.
{"formula": "RaMnF4", "space_group": "Cmc2_1", "property": "orbital make-up of the electronic states", "method": {"name": "r²SCAN+U (U = 1.7 eV on Mn), with Löwdin's projections of the states", "program": "our DFT code", "known_error": "In our tests on eleven compounds of Cr to Ni, VASP's U, which acts on other orbitals than our DFT code's, gave the d states 1 to 9 points more of the valence edge, in one made the lowest empty state another band's, and moved the d states' centre up by up to 0.4 eV and the anion's p down by up to 0.6 in the five where those were compared, while another choice of orbitals often changes a share by 10 to 60% of itself."}, "notes": ["Our DFT code projects the states on free atoms' orbitals, made orthogonal by Löwdin's method, and our own script averages over energy, so counts and shares are approximate.", "A shell's centre is the mean energy of the middle 80% of its filled states, over all its element's atoms, and its marks are the means around their 10% and 90% points. Its count includes its share of the bonds, so a formally empty shell has one too.", "What a shell has below the lowest energy that is counted, as in the 2s bands of N, O and F, is left out, so its count can be short.", "Energies are from the valence-band top, and states are counted down to −12 eV. A shell may have gaps between its marks, so its centre is a mean and needn't be a level. Weight in a distant band can pull a mark far out, and the centre too.", "The U lowers the filled states of the shell that it acts on and raises the empty ones, so these figures depend on its size.", "The shares of the highest filled and the lowest empty state are means over any states that are degenerate with them. Those within 0.3 eV can differ, since a flatter band nearby can outweigh that state.", "The empty d shell of Ra is projected on for the shares, and not for the counts.", "The d shell of Ra is wide enough to take in part of the neighbours' states, so its weight in the filled states can be too high.", "The values leave out spin–orbit coupling.", "The remaining notes are on the crystal's structure and ground state.", "Nearly all the compounds of Ra from which the hull is built are copies of like elements' compounds, so a missing competing phase is likelier than usual.", "In our tests on five chlorides and bromides, the gap in r²SCAN with a U was up to 1.5 eV too narrow. We have tested no fluoride, whose gap may be several eV too narrow.", "r²SCAN+U can choose the wrong magnetic order, or give one to a crystal that really has none."], "caution": "Some of these results are doubtful; see the notes after them.", "structure": {"cell": {"a": 4.338, "b": 15.08, "c": 6.083}, "sites": [["Ra", "4a", 0, 0.1502, 0], ["Mn", "4a", 0, 0.4137, 0.0399], ["F", "4a", 0, 0.0775, 0.553], ["F", "4a", 0, 0.3005, 0.2414], ["F", "4a", 0, 0.3301, 0.7712], ["F", "4a", 0, 0.4677, 0.3696]], "relaxed_in": "r²SCAN+U (U = 1.7 eV on Mn)", "starting_structure": "a guess, made by putting other elements into another crystal's structure, with its cell estimated from like compounds, by learned potentials and a fit to DFT's volumes"}, "values": {"filled_shells": {"Mn 3d": {"electrons_per_atom": 5.2, "centre_eV": -1.72, "lower_mark_eV": -4.9, "upper_mark_eV": -0.1}, "F 2p": {"electrons_per_atom": 5.8, "centre_eV": -3.96, "lower_mark_eV": -5.3, "upper_mark_eV": -2.8}}, "shares_within_0.3_eV_of_the_valence_band_top_percent": {"Mn 3d": 69, "F 2p": 28, "Ra 6d": 1, "the rest": 2}, "shares_within_0.3_eV_of_the_conduction_band_bottom_percent": {"Ra 6d": 4, "F 2p": 3, "Mn 3d": 1, "the rest": 93}, "shares_of_the_highest_filled_state_percent": {"Mn 3d": 69, "F 2p": 29, "the rest": 2}, "shares_of_the_lowest_empty_state_percent": {"Ra 6d": 3, "F 2p": 1, "the rest": 95}}, "ground_state": {"method": "r²SCAN+U", "program": "our DFT code", "energy_above_hull_meV_per_atom": 0, "magnetic_order": "antiferromagnetic"}, "notes_on_the_results": {"notes": ["The rest of the states lies in shells that aren't named, such as most elements' outer s, or in no orbital, as between the atoms. At the conduction-band bottom it is so large that the named shells are a poor description. Most metals' empty p shells aren't projected on, so their neighbours' counts and shares take in part of that weight."]}, "run_times": {"this_property": ["Our DFT code, r²SCAN+U single point with density of states, 2 runs (24 atoms, 48 k-points, 504-point k-mesh for the density of states, spin-polarised): 4.2 to 6.0 min each on 16 vCPUs (Intel Xeon).", "Of these, the runs added for the analysis of the shells (methods run: r²SCAN+U) used 95 vCPU-minutes.", "Of these, the runs added for the analysis of the band edges (methods run: r²SCAN+U) used 67 vCPU-minutes.", "A calculation may also rest on runs that weren't added for it."]}}